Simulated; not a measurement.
{"formula": "SrY2Ni9", "space_group": "R-3m", "property": "electric field gradients and quadrupole couplings", "method": {"name": "r²SCAN", "program": "our DFT code", "known_error": "In our tests on 74 crystals, none a known magnet or with a U, 83 quadrupole couplings lay typically 10% from the measured ones, but small ones can be far off, and in four salts with nearly degenerate d orbitals Fe's Mössbauer splittings were mostly 1.6 to 3 times too large."}, "notes": ["The gradients are for atoms at rest. Vzz is the tensor's principal value of largest size. A coupling is the size of eQVzz/h, for the isotope's tabulated quadrupole moment Q (Stone, IAEA, INDC(NDS)-0833, 2021). A site's number counts its element's sites in the structure's order.", "The gradients are those of the magnetic state, whose order, uneven filling of the orbitals or slight distortion can give a site a gradient or an asymmetry that the structure's symmetry forbids. Where it makes a site's atoms differ, the largest is given. An NQR line leaves out the hyperfine field of that order, which would split it."], "caution": "Some of these results are doubtful; see the notes after them.", "structure": {"cell": {"a": 5.01, "c": 24.013}, "sites": [["Sr", "3a", 0, 0, 0], ["Y", "6c", 0, 0, 0.1391], ["Ni", "3b", 0, 0, 0.5], ["Ni", "6c", 0, 0, 0.3325], ["Ni", "18h", 0.1662, 0.8338, 0.2508]], "relaxed_in": "r²SCAN", "starting_structure": "a guess, made by putting other elements into a known structure and scaling its cell"}, "values": {"sites": {"Sr": {"Vzz_1e21_V_per_m2": 6.9, "asymmetry": 0.0, "isotope": "87Sr", "quadrupole_coupling_size_MHz": 50.9, "highest_NQR_line_MHz": 8.48}, "Y": {"Vzz_1e21_V_per_m2": 1.86, "asymmetry": 0.0}, "Ni1": {"Vzz_1e21_V_per_m2": -2.34, "asymmetry": 0.0, "Vzz_axis": "along c", "isotope": "61Ni", "quadrupole_coupling_size_MHz": 9.15, "highest_NQR_line_MHz": 4.58}, "Ni2": {"Vzz_1e21_V_per_m2": -0.01}, "Ni3": {"Vzz_1e21_V_per_m2": -2.43, "asymmetry": 0.58, "Vzz_axis": "at 43° to its shortest bond (to Ni)", "isotope": "61Ni", "quadrupole_coupling_size_MHz": 9.52, "highest_NQR_line_MHz": 5.02}}}, "ground_state": {"method": "r²SCAN", "program": "our DFT code", "energy_above_hull_meV_per_atom": 74, "magnetic_order": "ferromagnetic"}, "notes_on_the_results": {"notes": ["At Ni2, a coarser mesh of k-points changes the gradient by 175%.", "By Löwdin's projections, Ni1's d orbitals hold 8.87 electrons, and dxy + dx²−y² − (dxz + dyz)/2 − dz² is +0.11, with z along the axis of Vzz; Ni2's d orbitals hold 8.88 electrons, and dxy + dx²−y² − (dxz + dyz)/2 − dz² is +0.20, with z along the axis of Vzz; Ni3's d orbitals hold 8.86 electrons, and dxy + dx²−y² − (dxz + dyz)/2 − dz² is +0.10, with z along the axis of Vzz. These counts move charge from anions to cations, so they compare only between sites with like neighbours, and to about 0.03 electron. A positive imbalance makes Vzz more positive, but uneven p orbitals, which aren't counted, often outweigh it.", "The gradient at Ni1, Ni2 and Ni3 is less sure than the known error says. In our repeats of gradients over 0.3 × 10²¹ V/m² that passed our other checks, our DFT code's and VASP's sizes differed by over a quarter at 17 of 48 sites of Ni and 12 of 44 of Ir, against 4% of all others.", "At Sr and Y, a coarser mesh of k-points may change the gradient by up to a quarter, or by 0.04 × 10²¹ V/m² where it is small.", "At Ni2 the asymmetry comes out as 0.00, with Vzz along c, and 61Ni's coupling and highest NQR line as 0.024 and 0.012 MHz. Only Vzz is given as a value, and it shows only that the gradient is near zero, since in a metal so small a one may be mostly the k-mesh's noise.", "The remaining notes are on the crystal's structure and ground state.", "DFT often gives a metal weak moments that the real one lacks, so this one's may not be real."]}, "run_times": {"this_property": ["Our DFT code, r²SCAN single point with electric field gradients, 2 runs (12 atoms, spin-polarised): 21 s (500 k-points) and 46 s (1,323 k-points) on 16 vCPUs (AMD EPYC).", "Our DFT code, r²SCAN single point (12 atoms, 512 k-points, spin-polarised): 36 s on 16 vCPUs (AMD EPYC).", "Together these used 27 vCPU-minutes."]}}